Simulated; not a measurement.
{"formula": "Na2CdGe2S6", "space_group": "Cc", "property": "an insulator's gap by GW with its levels iterated, and r²SCAN's screening held", "method": {"name": "evGW₀, starting from the crystal as relaxed in r²SCAN", "program": "VASP 6.6.1; our DFT code", "as_run": ["evGW₀, by VASP on top of our DFT code's G₀W₀, on the structure that r²SCAN relaxed in our DFT code, without spin–orbit coupling or phonons. The levels in G are iterated, while the orbitals and the screening stay r²SCAN's."], "by_quantity": ["band gap, least direct gap: evGW₀"], "in_general": "The quasiparticle levels are put back into the Green's function until they reproduce themselves, while the orbitals and the screening stay r²SCAN's. That suits s and p semiconductors, and fails where r²SCAN's bands are poor. Spin–orbit coupling and phonons are left out. On nine simple solids it missed measured gaps, with phonons' effect removed, by 0.1 eV on average and 0.4 at worst. Our DFT code calculates the first step and VASP the further cycles. Our own scripts extrapolate the first step in plane waves and k-points, add the cycles' change, and interpolate onto denser bands."}, "notes": ["evGW₀, by VASP on top of our DFT code's G₀W₀, on the structure that r²SCAN relaxed in our DFT code, without spin–orbit coupling or phonons. The levels in G are iterated, while the orbitals and the screening stay r²SCAN's."], "structure": {"cell": {"a": 7.338, "b": 12.692, "c": 11.657, "beta": 98.74}, "sites": [["Na", "4a", 0, 0.0091, 0], ["Na", "4a", 0.109, 0.3001, 0.6366], ["Cd", "4a", 0.1693, 0.2503, 0.2895], ["Ge", "4a", 0.0419, 0.6385, 0.512], ["Ge", "4a", 0.3565, 0.0234, 0.7637], ["S", "4a", 0.0962, 0.0553, 0.2746], ["S", "4a", 0.1125, 0.4327, 0.8468], ["S", "4a", 0.304, 0.3417, 0.1265], ["S", "4a", 0.3497, 0.1864, 0.8159], ["S", "4a", 0.3707, 0.2804, 0.485], ["S", "4a", 0.3908, -0.0012, 0.575]], "relaxed_in": "r²SCAN", "starting_structure": "a measured one from the Crystallography Open Database"}, "values": {"band_gap_by_evGW₀_in_eV": 4.31, "least_direct_gap_by_evGW₀_in_eV": 4.31}, "notes_on_the_results": {"notes": ["Band gap by evGW₀: 4.31 eV, direct, at Γ.", "Between the two edge states r²SCAN gives a gap of 2.80 eV, one step of GW from it gives 4.07 and evGW₀ gives 4.31.", "One step keeps only the share Z of the correction, 0.77 at the top and 0.80 at the bottom, and iterating the levels restores part of the rest.", "Convergence: the first step is our DFT code's, extrapolated in its k-mesh and basis, with a remainder that is fitted to higher cutoffs in small cells. What the cycles add to it is VASP's, on 3 k-points with the screening cut off at 100 eV. The numerical error is about ±0.09 eV, its largest part from the first step's extrapolations."], "on_the_method": {"caveats": ["The numerical error is about ±0.09 eV, its largest part from the first step's extrapolations."], "uncertainty_of_the_calculation": {"band gap": "0.09 eV"}}}, "run_times": {"this_calculation": ["Our DFT code, G₀W₀@r²SCAN quasiparticle energies with their ground state, 4 runs (22 atoms): from 21 s (4 k-points, 1,320 bands, 100 eV screening cutoff) to 1.7 min (3 k-points, 1,413 bands, 105 eV screening cutoff) on 16 vCPUs, summing to 4.8 min.", "Our DFT code, G₀W₀@r²SCAN quasiparticle energies with their ground state (22 atoms, 3 k-points, 1,320 bands, 100 eV screening cutoff): 43 s on 4 vCPUs (AMD EPYC).", "Our DFT code, G₀W₀@r²SCAN quasiparticle energies with their ground state (22 atoms, 3 k-points, 5,210 bands, 260 eV screening cutoff): 4.5 min on 60 vCPUs (AMD EPYC).", "Our DFT code, r²SCAN single point with band energies (22 atoms, 18 k-points, bands at 4 k-points): 18 s on 4 vCPUs (Intel Xeon)."]}}